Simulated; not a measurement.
{"formula": "CrSe2", "space_group": "P-3m1", "property": "magnetic moments under pressure", "method": {"name": "r²SCAN+rVV10, from cells of slightly less and more volume with the shape and atoms relaxed, at 0 K", "program": "dft", "known_error": "In our tests of r²SCAN on three strongly magnetic metals, the net moment's fall with pressure was within 12% of the measured one in two of them, but three times too small in YFe₂, and in 29 crystals whose d ln m/d ln V was 1 or more, another meta-GGA found no magnetic order in half, and typically differed by a factor of two in the rest."}, "notes": ["Its molecules, chains or layers are only weakly bound to one another, so the modulus, and any slope per GPa, is rough.", "The remaining notes are on the crystal's structure and ground state.", "Without a U, r²SCAN+rVV10 can turn an insulating sulfide or selenide with moments into a metal, as r²SCAN did GaV₄S₈ in our tests, though most such metals had no gap in HSE06 either.", "r²SCAN+rVV10 can give a metal moments that are too large, or that the real one lacks, and can choose the wrong order.", "r²SCAN's large moments on Cr made several metals' volumes over 5% too large in our tests."], "values": {"log_moment_slope_with_log_volume": 0.44, "hydrostatic_bulk_modulus_GPa": 46.2}, "structure": {"cell": {"a": 3.516, "c": 5.675}, "sites": [["Cr", "1a", 0, 0, 0], ["Se", "2d", "1/3", "2/3", 0.2527]], "relaxed_in": "r²SCAN+rVV10", "starting_structure": "a calculated one from the Materials Project"}, "ground_state": {"method": "r²SCAN+rVV10", "program": "dft", "energy_above_hull_meV_per_atom": 43, "magnetic_order": "ferromagnetic"}, "notes_on_the_results": {"notes": ["With 2% less and more volume (steps of 0.02 in ln V), and the shape and atoms relaxed, in the same magnetic order, the pressure changes by +0.99 and −0.86 GPa, which is a bulk modulus of 46.2 GPa. Each 1% of volume changes a by 0.19% and c by 0.61%.", "The integral of the spin density's size, which is 1.17 μB per atom, changes by −0.89% when squeezed and by +0.87% when stretched, so d ln m/d ln V is 0.44. The net moment changes by −0.005 and +0.004 μB per formula unit."]}, "run_times": {"this_property": ["r²SCAN+rVV10 relaxation in a fixed cell, 5 runs (3 atoms, 3,600 k-points, spin-polarised): from 9 s (1 step) to 16 s (3 steps) on 16 vCPUs (AMD EPYC), summing to 64 s."]}}